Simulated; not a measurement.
{"formula": "LaNb3O9", "space_group": "P2_1/m", "property": "lattice thermal conductivity", "of": {"temperature_K": 300}, "method": {"name": "harmonic phonons by finite displacements in r²SCAN", "program": "Our DFT code for the forces and phonopy 4.13 for the interpolation, with our own scripts for the force constants and sums", "known_error": "In our tests of r²SCAN, 11 of 136 crystals with a measured structure had an imaginary mode, and in 7 crystals whose lowest mode was at 20i to 73i cm⁻¹, VASP's lay within 9 cm⁻¹ of it."}, "notes": ["The remaining notes are on the crystal's structure and ground state.", "In a wide-gap oxide of Ti, V, Nb, Ta, Mo or W, the gap in r²SCAN is typically 0 to 15% below the measured edge of absorption, by our tests."], "caution": "Some of these results are doubtful; see the notes after them.", "structure": {"cell": {"a": 5.479, "b": 7.592, "c": 8.216, "beta": 91.99}, "sites": [["La", "2e", 0.033, 0.25, 0.4358], ["Nb", "2a", 0, 0, 0], ["Nb", "4f", 0.4774, 0.0079, 0.7014], ["O", "2e", 0.08, 0.25, 0.9868], ["O", "2e", 0.3599, 0.25, 0.6636], ["O", "2e", 0.4487, 0.25, 0.3105], ["O", "4f", 0.157, 0.5511, 0.7879], ["O", "4f", 0.2692, 0.5357, 0.4658], ["O", "4f", 0.3156, 0.5468, 0.1219]], "relaxed_in": "r²SCAN", "starting_structure": "a calculated one from the Alexandria database"}, "values": {"conductivity_W_per_m_K": null}, "ground_state": {"method": "r²SCAN", "program": "our DFT code", "energy_above_hull_meV_per_atom": 0, "magnetic_order": "none"}, "notes_on_the_results": {"notes": ["No conductivity was calculated, since the Boltzmann equation needs every phonon to be real.", "There are imaginary modes at 4 of the 8 wavevectors that were calculated. The lowest calculated mode is 222i cm⁻¹ at Γ. It has 59% of its kinetic energy on Nb and 40% on O, and moves the atoms mostly along b. O moves furthest. So the crystal would distort at 0 K, unless zero-point motion prevents it. Heat can make such a structure stable, which harmonic phonons can't show."]}, "run_times": {"this_property": ["Our DFT code, r²SCAN single point, 196 runs: from 14 s (26 atoms, 64 k-points) to 1.8 min (52 atoms, 32 k-points) on 16 vCPUs (AMD EPYC), summing to 1.9 h.", "Our DFT code, r²SCAN DFPT permittivity and Born charges with their ground state (26 atoms, 24 k-points, further k-points of its own for the field's response): 32 s on 16 vCPUs (AMD EPYC).", "phonopy, phonon spectrum and thermal properties from given force constants (26 atoms): 8 s on 4 vCPUs (AMD EPYC).", "phonopy, phonon density of states from given force constants (26 atoms): 3 s on 4 vCPUs (AMD EPYC).", "Together these used 30 vCPU-hours."]}}